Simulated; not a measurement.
{"title": "H₂O breaking the Si–Si back bond of (*Si)(*SiH)SiF₂, on Si(110), with one H on each top Si atom (after 1 HF)", "sort": "cleavage of a back bond", "process": "chemical etching, by neutral molecules or atoms in a vacuum, with no ions, light or solvent", "equation": "(*Si)(*SiH)SiF₂ + H₂O(g) → (*SiH)SiF₂(OH) + *SiH", "notation": "A star marks an atom that is bound to the rest of the solid, a dot a dangling bond, and (g) one molecule or atom in the gas.", "surface": "Si(110), with one H on each top Si atom. On the reacting Si atom, F took the place of H. The surface had already been through (*Si)(*SiH)₂SiF + HF(g) → (*Si)(*SiH)SiF₂ + *SiH₂. Each earlier step gave the lowest such product that a search found, whatever its barrier.", "molecules": ["H₂O, water"], "series": [{"series": "A molecule breaks one of a surface atom's bonds (the proton's relay: none; the surface: Si(110), with one H on each top Si atom; the site: 1; the bond: to *Si (a back bond); the atom's end groups: F₂; the atom's bonds to the solid: 2; the earlier steps: 1 × HF)", "what_changes": "the etchant", "here": "H₂O"}, {"series": "A molecule breaks one of a surface atom's bonds (the etchant: H₂O; the proton's relay: none; the surface: Si(110), with one H on each top Si atom; the site: 1; the atom's end groups: F₂; the atom's bonds to the solid: 2; the earlier steps: 1 × HF; the kind of bond: one to the solid)", "what_changes": "the bond", "here": "to *Si (a back bond)"}, {"series": "A molecule breaks one of a surface atom's bonds (the etchant: H₂O; the proton's relay: none; the atom's end groups: F₂; the atom's bonds to the solid: 2; the earlier steps: 1 × HF; the kind of bond: one to the solid)", "what_changes": "the surface and its site, and where an atom has unlike bonds the one that breaks", "here": "Si(110), with one H on each top Si atom; site 1; (*Si)(*SiH)SiF₂; bond to *Si (a back bond)"}, {"series": "A molecule breaks one of a surface atom's bonds (the etchant: H₂O; the proton's relay: none; the surface: Si(110), with one H on each top Si atom; the site: 1; the atom's end groups at first: F; the kind of bond: one to the solid; the earlier steps' gas: HF)", "what_changes": "the number of earlier steps on that atom, and where an atom has unlike bonds the one that breaks", "here": "1, (*Si)(*SiH)SiF₂, bond to *Si (a back bond)"}], "method": {"slab": "The slab was cut from the bulk crystal, with 5 atomic layers and an H-capped back. The lowest layer and its H are held. For this record DFT relaxed all but the 24 held atoms of the slab's 86 (Si₆₀H₂₄F₂), in a periodic cell of 11.53 by 10.87 Å at 90° (1.25 nm²) that is 27.5 Å high. The cell's sides and the held atoms' places were set beforehand, with our DFT code, another plane-wave PAW code.", "dft": "Plane-wave PAW DFT in VASP 6.6.1, with a cutoff of 500 eV, a 2×2 mesh of k-points shifted from Γ by 0.5 and 0.5 of a step, Gaussian smearing of 0.01 eV and a dipole correction. Each gas is one molecule in a box, at the same cutoff. The PAW datasets are VASP's F_GW_new, H_GW, O_GW_new and Si, whose projectors are applied in real space on slabs. Structures were converged on r²SCAN+rVV10's own forces, to 0.03 eV/Å unless a doubt says otherwise, by our optimiser, in which a learned potential only chooses the next point. Each energy is then a single point from a fresh start, with its total moment held at a whole number. Where a closed shell on a slab had orbitals that polarise easily, or a narrow gap, a start with opposed moments was tried too, and a triplet if that won, if the gap was narrow or, in r²SCAN+rVV10, if one atom had filled and empty levels close together. A molecule with a small gap was tried at other total moments. Other methods began from r²SCAN+rVV10's moments, and on a slab kept an open shell's total. The lowest state is given, and that search can miss a lower one. The values in HSE06-D3(BJ), rev-vdW-DF2 and RPBE are such single points on r²SCAN+rVV10's structures, and not those methods' own minima or saddles. RPBE has no dispersion term, so can put a state that dispersion binds, as it does a large adsorbed molecule, far too high. Short launches in RPBE start each run, seed its spins, and print the charges of r²SCAN+rVV10's orbitals, which they then hold still. Their energies and forces, of which VASP can warn, aren't used. HSE06's exact exchange is on VASP's coarser grid (PRECFOCK = Fast), which by an estimate puts about 1% of such cases off by 0.02 to 0.05 eV, or over 10% of a small value.", "search": "Paths were searched with the potential PET-MAD (PET-MAD-S 1.6, learned from r²SCAN without spin), with D3(BJ) added. From 1 choice of reacting atoms it relaxed 97 poses with the bonds half made, tried to climb from 3 of them to saddles, and drove the bonds from 10 other starts, and found 8 paths, repeats included. 3 of the lowest paths were then tried in DFT. The record gives one that runs downhill from the gas if there is one, and otherwise the lowest, preferring those without side reactions. Each saddle has a negative curvature in DFT, and was followed down on both sides. A lower path, or another reaction altogether, may exist. Any barrier between the gas and the path's start wasn't searched for in DFT. Beside those counts, a second search from 22 new starts, with another learned potential, offered DFT one further path. The lowest product was also sought by a second search, from new starts.", "clusters": "A value “on a cluster” is the slab's in HSE06-D3(BJ), plus the named method's less HSE06-D3(BJ)'s on H18F2OSi7, which is cut from each structure around the reacting atoms, with H on its 13 cut bonds. A gas is its own cluster. Those runs are PySCF's, all-electron and scalar-relativistic (X2C), with density fitting and no counterpoise correction. The functionals are in x2c-TZVPPall with added diffuse functions, and the VV10 and rVV10 terms are evaluated on densities that were converged without them. CCSD(T) is on restricted Hartree–Fock orbitals in x2c-TZVPPall, with a frozen core, and without the empty natural orbitals that MP2 and HSE06 hardly fill. MP2 adds those orbitals and the step to x2c-QZVPPall with diffuse functions, without extrapolating. Whatever the cluster leaves out, such as most of a molecule's binding by dispersion, stays the hybrid's. As a test of the cut, the change from r²SCAN+rVV10 to HSE06-D3(BJ) in the barrier differs by 0.07 eV between cluster and slab, or 8% of that value. In six steps of deposition, ωB97M-V's values on a cluster lay a mean 0.07 eV (6%) from its values on the whole slab in our DFT code, mostly binding more, and 0.19 eV (25%) for one adsorption.", "zero_point_terms": "They are harmonic, from the vibrations of 12 atoms at and around the reacting bonds, with all the others held. DFT's are from central differences of 0.03 Å, which soften the turning of an X–H, so that a free H₂'s or HF's reads up to about 200i cm⁻¹. "}, "known_errors": ["Where 17 saddles from the same search were set against experiments, mostly for small molecules on silicon and metals, r²SCAN+rVV10's energy from the gas was off by 0.38 eV on average (70% of their mean size), and too low in 16. Against seven measured activation energies of eliminations from silanes, halodisilanes and germanes in the gas, r²SCAN+rVV10 with zero-point terms was off by 0.18 eV on average (8%), and missed our mark on the changes between like reactions (0.28 eV off, or about 100% of their mean size). On those molecules ωB97M-V (7%) and CCSD(T) (5%) met our marks. The highest step of one atom's removal didn't predict the measured activation energies of eight whole etches of Si and SiO₂, and missed our mark. Three of those, all by halogens or their atoms, had a stage for which no path to a stable product was found, and the other five were off by 0.8 eV on average (about 80%). These checks, and any counts of repeated searches, are from calculations in our DFT code, another code. The quickest 26 of 28 steps that were searched afresh in both codes had the same sort of outcome, though in one a search found only a part of the path. Their r²SCAN+rVV10 barriers and other energies differed by a mean 0.018 eV (under 2%), and by at most 0.05 eV but for two reaction energies (0.13 and 0.28 eV), whose searches probably found different products. The other 2 weren't compared.", "In a random 44 steps with a whole barrier, a harder search from another seed moved that by a mean 0.04 eV (3%), and lowered no highest saddle by over 0.05 eV, but in two it found only a barrier 0.3 or 0.5 eV (5 or 48%) higher. Of eight with a partial or stray path, it lowered one by 1.05 eV (75% of those barriers' mean). Of 11 with no barrier, it gave a saddle in one. ", "Energies are electronic ones, extrapolated to no smearing, with no zero-point, thermal or entropy terms and no spin–orbit coupling. They hold for this slab and coverage, and the slab's size wasn't varied for this case.", "A surface that earlier steps prepared may not be in its lowest form. ", "An earlier step can leave the site far uphill, by up to 4 eV on diamond and SiC and about 1 eV on H-ended (110) faces of Si and Ge. The next step can relieve that strain, which may then be half or more of its reaction energy."], "doubts": ["Some of these results are doubtful; see the notes after them."], "reacting_bonds": {"mechanism_searched": "The reacting Si atom gains OH, and the Si atom from which it parts gains H.", "site_and_mechanism": "directly", "bonds_to_form": ["Si49–O87", "Si46–H88"], "bonds_to_break": ["O87–H88", "Si49–Si46"]}, "outcome": "One saddle was found on the path.", "values": [{"quantity": "barrier", "definition": "The energy of the saddle less that of the adsorbed complex. The path itself starts 0.45 eV above the latter, and no barrier between those two was calculated.", "eV": {"r²SCAN+rVV10": 0.84, "CCSD(T) on a cluster": 1.0, "HSE06-D3(BJ)": 0.85, "rev-vdW-DF2": 0.83, "RPBE": 0.97, "ωB97M-V on a cluster": 0.9}, "agreement": "The slab's 3 methods with dispersion span 0.02 eV, or 2% of r²SCAN+rVV10's value.", "zero_point_term_to_add_eV": {"r²SCAN+rVV10": 0.02}}, {"quantity": "saddle's energy from the gas", "definition": "The energy of the saddle less that of the reactants apart. It's negative where the saddle lies below the gas's level.", "eV": {"r²SCAN+rVV10": 0.59, "CCSD(T) on a cluster": 0.81, "HSE06-D3(BJ)": 0.64, "rev-vdW-DF2": 0.61, "RPBE": 0.98, "ωB97M-V on a cluster": 0.7}, "agreement": "The slab's 3 methods with dispersion agree on the sign, and span 0.05 eV, or 8% of r²SCAN+rVV10's value. RPBE, without dispersion, has the same sign as r²SCAN+rVV10.", "zero_point_term_to_add_eV": {"r²SCAN+rVV10": 0.07}}, {"quantity": "reverse barrier", "definition": "The energy of the saddle less that of the path's end.", "eV": {"r²SCAN+rVV10": 2.18, "CCSD(T) on a cluster": 2.44, "HSE06-D3(BJ)": 2.04, "rev-vdW-DF2": 2.05, "RPBE": 2.35, "ωB97M-V on a cluster": 2.34}, "agreement": "The slab's 3 methods with dispersion span 0.14 eV, or 6% of r²SCAN+rVV10's value.", "zero_point_term_to_add_eV": {"r²SCAN+rVV10": 0.05}}, {"quantity": "adsorption energy", "definition": "The energy of the adsorbed complex less that of the reactants apart. It's negative where the gas binds, before it reacts. Only places near the reacting sites were searched.", "eV": {"r²SCAN+rVV10": -0.25, "CCSD(T) on a cluster": -0.19, "HSE06-D3(BJ)": -0.21, "rev-vdW-DF2": -0.22, "RPBE": 0.01, "ωB97M-V on a cluster": -0.2}, "agreement": "The slab's 3 methods with dispersion agree on the sign, and span 0.04 eV, or 16% of r²SCAN+rVV10's value.", "zero_point_term_to_add_eV": {"r²SCAN+rVV10": 0.05}}, {"quantity": "reaction energy", "definition": "The energy of the path's end less that of the reactants apart. It's negative where the step releases energy. The product is the minimum in which this path ends, and may not be the lowest.", "eV": {"r²SCAN+rVV10": -1.59, "CCSD(T) on a cluster": -1.63, "HSE06-D3(BJ)": -1.4, "rev-vdW-DF2": -1.45, "RPBE": -1.37, "ωB97M-V on a cluster": -1.64}, "agreement": "The slab's 3 methods with dispersion agree on the sign, and span 0.19 eV, or 12% of r²SCAN+rVV10's value. RPBE, without dispersion, has the same sign as r²SCAN+rVV10.", "zero_point_term_to_add_eV": {"r²SCAN+rVV10": 0.01}}], "rate_constants": {"about": "log₁₀ of rates in s⁻¹ over one saddle at one site, by harmonic transition-state theory. Each takes its method's energies, and r²SCAN+rVV10's quantum vibrations of the atoms that the zero-point terms cover, with those under 50 cm⁻¹ raised to that. The spread is that of the methods with dispersion. It isn't the whole error, since tunnelling, other paths, anharmonic motion and the other atoms' entropy are left out. None is given where a barrier is too low for the theory, or from a molecule that the method binds by under 3kT. They haven't been checked against measurements, and aren't rates of growth or etching.", "tables": [{"of": "From the gas over the saddle. It's for a free site and an ideal gas at 1 Torr, and holds while adsorbed molecules mostly desorb again. None is given where they would mostly fill the site.", "rates": [{"celsius": 25, "log10_per_second": {"r²SCAN+rVV10": -8.7, "CCSD(T) on a cluster": -12.5, "HSE06-D3(BJ)": -9.7, "rev-vdW-DF2": -9.0, "RPBE": -15.3, "ωB97M-V on a cluster": -10.7}, "spread_in_decades": 3.8}, {"celsius": 250, "log10_per_second": {"r²SCAN+rVV10": -4.1, "CCSD(T) on a cluster": -6.3, "HSE06-D3(BJ)": -4.7, "rev-vdW-DF2": -4.3, "RPBE": -7.9, "ωB97M-V on a cluster": -5.2}, "spread_in_decades": 2.2}, {"celsius": 600, "log10_per_second": {"r²SCAN+rVV10": -1.6, "CCSD(T) on a cluster": -2.9, "HSE06-D3(BJ)": -1.9, "rev-vdW-DF2": -1.7, "RPBE": -3.8, "ωB97M-V on a cluster": -2.3}, "spread_in_decades": 1.3}]}, {"of": "From the adsorbed complex over the saddle. The molecule can desorb instead, so this doesn't rank gases by how readily they react.", "rates": [{"celsius": 25, "log10_per_second": {"r²SCAN+rVV10": -3.2, "CCSD(T) on a cluster": -6.0, "HSE06-D3(BJ)": -3.4, "rev-vdW-DF2": -3.0, "RPBE": null, "ωB97M-V on a cluster": -4.2}, "spread_in_decades": 3.0}, {"celsius": 250, "log10_per_second": {"r²SCAN+rVV10": 2.7, "CCSD(T) on a cluster": 1.1, "HSE06-D3(BJ)": 2.6, "rev-vdW-DF2": 2.8, "RPBE": null, "ωB97M-V on a cluster": 2.1}, "spread_in_decades": 1.7}]}, {"of": "Backwards from the path's end over the saddle.", "rates": [{"celsius": 25, "log10_per_second": {"r²SCAN+rVV10": -25.9, "CCSD(T) on a cluster": -30.3, "HSE06-D3(BJ)": -23.5, "rev-vdW-DF2": -23.7, "RPBE": -28.8, "ωB97M-V on a cluster": -28.6}, "spread_in_decades": 6.8}, {"celsius": 250, "log10_per_second": {"r²SCAN+rVV10": -9.6, "CCSD(T) on a cluster": -12.1, "HSE06-D3(BJ)": -8.3, "rev-vdW-DF2": -8.4, "RPBE": -11.3, "ωB97M-V on a cluster": -11.2}, "spread_in_decades": 3.8}, {"celsius": 600, "log10_per_second": {"r²SCAN+rVV10": -1.0, "CCSD(T) on a cluster": -2.5, "HSE06-D3(BJ)": -0.2, "rev-vdW-DF2": -0.3, "RPBE": -2.0, "ωB97M-V on a cluster": -1.9}, "spread_in_decades": 2.3}]}]}, "notes": ["A separate search over sites and conformers found no product of this equation alone that lies more than 0.05 eV below this path's."], "states": {"about": "All of these are r²SCAN+rVV10's, unless a key names another method. An atom's number is its place in the cell, and a bonded neighbour is any atom within about 1.3 times the sum of the covalent radii, which at a saddle can be a mere contact. Energies count from the surface before the step, with any arriving gas far away. An imaginary wavenumber is from DFT's curvature along a direction that the optimiser's model gave, so its size is roughly a lower limit. Stiff vibrations are the harmonic ones above 1300 cm⁻¹, of the atoms around the reacting bonds alone. A slab's gap and edges are those of the whole thin slab at its k-points, surface states and underside included, so they aren't the material's own. Those points omit Γ, so they can overstate even the slab's gap, and serve only to compare states. Where a molecule has no bound empty level, its LUMO is a state of its box. The dipole is the whole cell's, and is positive where its positive end is on top. Bader's charges are left out where their basins were doubtful, and on a slab with covalent bonds between like atoms, where their signs can mislead. Hirshfeld's are on another scale, and are usually several times smaller. ", "in_order": [{"state": "the surface before the step", "is": "a minimum", "lengths_Å": {"Si49–Si46": 2.38}, "stiff_vibrations_per_cm": [2154], "bonded_neighbours_Å": {"Si46": "Si37 2.35, Si39 2.36, Si49 2.38, Si28 2.38", "Si49": "F85 1.62, F84 1.62, Si58 2.35, Si46 2.38"}, "hirshfeld_charges_e": {"Si46": 0.0, "Si49": 0.3}, "gap_eV": {"r²SCAN+rVV10": 2.05, "HSE06-D3(BJ)": 2.49}, "band_edges_from_the_vacuum_eV": {"r²SCAN+rVV10": {"highest_filled": -5.5, "lowest_empty": -3.45}, "HSE06-D3(BJ)": {"highest_filled": -5.75, "lowest_empty": -3.26}}, "dipole_e_Å": -0.14}, {"state": "the arriving gas", "is": "a molecule of H₂O", "lengths_Å": {"O87–H88": 0.96}, "stiff_vibrations_per_cm": [1629, 3778, 3882], "bonded_neighbours_Å": {"O87": "H88 0.96, H89 0.96", "H88": "O87 0.96"}, "hirshfeld_charges_e": {"O87": -0.31, "H88": 0.15}, "homo_lumo_gap_eV": {"r²SCAN+rVV10": 7.19, "HSE06-D3(BJ)": 7.95}}, {"state": "the adsorbed complex", "is": "a minimum off the path, the lowest that was found with the gas whole, which may lie at another site", "energy_eV": -0.25, "lengths_Å": {"O87–H88": 0.97, "H88–F84": 2.05, "H88–H80": 2.2}, "stiff_vibrations_per_cm": [1634, 2156, 3734, 3842], "bonded_neighbours_Å": {"H80": "Si57 1.48", "F84": "Si49 1.63", "O87": "H89 0.96, H88 0.97", "H88": "O87 0.97"}, "hirshfeld_charges_e": {"H80": -0.06, "F84": -0.16, "O87": -0.29, "H88": 0.12}, "gap_eV": {"r²SCAN+rVV10": 2.05, "HSE06-D3(BJ)": 2.49}, "dipole_e_Å": -0.22}, {"state": "the path's start", "is": "a minimum", "energy_eV": 0.2, "lengths_Å": {"Si49–O87": 1.99, "Si46–H88": 3.17, "O87–H88": 0.98, "Si49–Si46": 2.54}}, {"state": "the saddle", "is": "a saddle", "energy_eV": 0.59, "lengths_Å": {"Si49–O87": 1.86, "Si46–H88": 2.28, "O87–H88": 1.01, "Si49–Si46": 3.2}, "angles_deg": {"H88–O87–Si49": 101, "Si46–Si49–O87": 71, "O87–H88–Si46": 142, "Si49–Si46–H88": 45}, "stiff_vibrations_per_cm": [1518, 2121, 2949, 3629], "bonded_neighbours_Å": {"Si46": "Si39 2.35, Si28 2.37, Si37 2.39", "Si49": "F85 1.61, F84 1.61, O87 1.86, H86 1.86, Si58 2.34", "O87": "H89 0.97, H88 1.01, Si49 1.86", "H88": "O87 1.01"}, "hirshfeld_charges_e": {"Si46": -0.08, "Si49": 0.39, "O87": -0.12, "H88": 0.11}, "gap_eV": {"r²SCAN+rVV10": 1.88, "HSE06-D3(BJ)": 2.31}, "dipole_e_Å": 0.02}, {"state": "the path's end", "is": "a minimum", "energy_eV": -1.59, "lengths_Å": {"Si49–O87": 1.62, "Si46–H88": 1.49, "O87–H88": 2.64, "Si49–Si46": 4.62}, "stiff_vibrations_per_cm": [2148, 2200, 3762], "bonded_neighbours_Å": {"Si46": "H88 1.49, Si39 2.34, Si28 2.34, Si37 2.35", "Si49": "F85 1.58, F84 1.59, O87 1.62, Si58 2.34", "O87": "H89 0.96, Si49 1.62", "H88": "Si46 1.49"}, "hirshfeld_charges_e": {"Si46": 0.05, "Si49": 0.46, "O87": -0.28, "H88": -0.07}, "gap_eV": {"r²SCAN+rVV10": 2.11, "HSE06-D3(BJ)": 2.55}, "dipole_e_Å": -0.34}]}, "structures": {"about": "Positions in Å of the reacting groups and the atoms that hold them, with the vacuum along +z. The minima and saddles are r²SCAN+rVV10's. The slab is periodic in its plane, so two bonded atoms may be printed a cell apart.", "the path's start": "Si28 5.77 4.05 11.16; Si37 3.90 1.38 13.00; Si39 7.69 1.35 13.03; Si46 5.81 2.77 13.19; Si49 6.16 3.89 15.45; Si58 7.80 5.50 14.88; F84 7.10 2.73 16.09; F85 5.80 4.69 16.86; H86 4.95 5.00 14.69; O87 4.55 2.90 16.09; H88 4.40 1.94 15.91; H89 4.51 3.05 17.05", "the saddle": "Si28 5.76 4.04 11.13; Si37 3.93 1.39 12.97; Si39 7.66 1.37 12.97; Si46 5.83 2.83 13.17; Si49 6.27 4.22 16.02; Si58 7.89 5.55 14.96; F84 7.20 3.08 16.70; F85 5.79 5.05 17.31; H86 5.01 5.13 15.01; O87 4.81 3.07 16.12; H88 4.75 2.75 15.17; H89 5.00 2.29 16.67", "the path's end": "Si28 5.76 4.08 11.03; Si37 3.85 1.34 12.95; Si39 7.71 1.34 12.93; Si46 5.79 2.67 12.90; Si49 6.79 4.77 16.89; Si58 8.00 5.67 15.10; F84 7.95 4.69 17.98; F85 5.68 5.70 17.53; H86 5.04 5.04 15.13; O87 6.11 3.31 16.74; H88 5.84 3.51 14.12; H89 6.66 2.55 16.51"}, "notes_on_the_results": {"doubts": ["The path's start lies 0.45 eV above the adsorbed complex. No path up to it was converged, so a higher saddle may lie there."]}, "run_times": ["search for the lowest product with the learned potential PET-MAD and D3(BJ), 2 runs (86 to 89 atoms): 248 to 384 s each on 16 vCPUs (AMD EPYC).", "relaxations with the learned potential PET-MAD and D3(BJ) (86 atoms): 125 s on 8 vCPUs (AMD EPYC).", "search for the step's paths with the learned potential PET-MAD and D3(BJ) (89 atoms): 2,966 s on 16 vCPUs (AMD EPYC).", "starts for a second search with the learned potential PET-MAD and D3(BJ) (89 atoms): 211 s on 8 vCPUs (AMD EPYC).", "searches for saddles and their ends with a learned potential, and not DFT (89 atoms): 109 s on one shared H100.", "single points on a second search's paths with the learned potential PET-MAD and D3(BJ) (89 atoms): 49 s on 4 vCPUs (AMD EPYC).", "first guesses at the step's saddles with the learned potential PET-MAD and D3(BJ) (89 atoms): 140 s on 16 vCPUs (Intel Xeon).", "relaxations with a learned potential, and not DFT (89 atoms): 35 s on one shared H100.", "checks of the proposed structures with the learned potential PET-MAD and D3(BJ) (89 atoms): 17 s on 8 vCPUs (Intel Xeon).", "single points of a molecule or a capped cluster in HSE06-D3(BJ), ωB97M-V, r²SCAN+rVV10, in a triple-zeta basis, in PySCF, 2 runs (3 to 25 atoms): 12 to 261 s each on 8 vCPUs (AMD EPYC, Intel Xeon).", "CCSD(T) of a molecule or a capped cluster in a triple-zeta basis, with MP2 in a quadruple-zeta one, in PySCF, 4 runs (25 to 28 atoms): 1,195 to 2,874 s each on 16 vCPUs (AMD EPYC, Intel Xeon).", "CCSD(T) of a molecule or a capped cluster in a triple-zeta basis, with MP2 in a quadruple-zeta one, in PySCF (3 atoms): 6 s on 8 vCPUs (AMD EPYC).", "single points of a molecule or a capped cluster in HSE06-D3(BJ), ωB97M-V, r²SCAN+rVV10, in a triple-zeta basis, in PySCF, 3 runs (28 atoms): 200 to 306 s each on 16 vCPUs (Intel Xeon)."]}